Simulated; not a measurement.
{"material": "amorphous Al₆₁Mg₁₇B₁₄Si₈ oxynitride with 12% N", "nominal_atomic_percent": {"Al": 25.71, "B": 5.9, "Mg": 7.17, "N": 6.94, "O": 50.91, "Si": 3.37}, "how_its_cells_were_made": "The learned potential PET-MAD-S 1.6 cooled 6 melts of about 101 atoms (starting temperature 3100 to 3900 K) at 85 to 110 K/ps, with its pressure corrected to DFT's, to 45% of their starting temperature, and then to 300 K in a few ps. VASP, in r²SCAN+rVV10 without spin, then relaxed each glass's atoms and volume at 0 K. Springs kept the hot anions from pairing. So fast a quench leaves more disorder than a real glass has, and the composition may really crystallise or unmix.", "cell": "Number 5 of 6. One cell's values scatter about the glass's.", "atoms_in_the_cell": {"Al": 25, "B": 6, "Mg": 7, "N": 7, "O": 51, "Si": 4}, "structure": {"method": "A learned potential's quench, last relaxed in r²SCAN+rVV10 by our DFT code.", "cubic_cell_side_angstrom": 10.346, "positions_angstrom": {"Al": [[1.19, 4.82, 3.54], [8.58, 5.98, 2.71], [9.84, 8.34, 3.95], [5.76, 1.5, 7.45], [6.03, 5.18, 9.71], [3.9, 6.99, 4.02], [0.94, 2.16, 2.4], [3.33, 5.46, 9.61], [8.42, 1.49, 3.74], [8.76, 2.68, 8.65], [9.85, 4.47, 0.69], [8.08, 10.23, 8.95], [0.72, 4.6, 8.24], [9.97, 6.46, 5.87], [3.53, 3.51, 2.08], [3.89, 8.26, 6.63], [7.46, 3.47, 1.2], [5.55, 9.76, 0.01], [7.02, 3.32, 6.11], [5.74, 1.36, 2.76], [0.25, 0.08, 10.26], [2.52, 0.75, 7.32], [3.82, 3.54, 7.6], [2.21, 5.55, 5.95], [2.63, 8.71, 9.31]], "B": [[6.48, 5.52, 4.55], [4.26, 6.25, 1.34], [1.09, 9.8, 2.63], [0.42, 1.18, 8.11], [7.54, 9.72, 4.31], [8.23, 6.6, 8.43]], "Mg": [[5.1, 2.06, 10.05], [5.53, 6.03, 6.87], [9.87, 9.87, 6.14], [3.29, 0.4, 1.37], [10.2, 2.81, 5.6], [3.69, 2.78, 4.76], [0.44, 7.14, 9.0]], "N": [[8.93, 9.97, 4.22], [2.17, 3.28, 3.22], [9.51, 0.99, 8.83], [0.74, 1.05, 6.74], [1.6, 1.25, 9.06], [1.15, 0.45, 1.58], [2.37, 3.96, 8.93]], "O": [[3.7, 8.66, 4.87], [8.75, 7.35, 9.52], [4.95, 6.34, 0.15], [0.83, 3.07, 0.73], [0.57, 8.57, 2.58], [9.87, 3.53, 7.59], [6.94, 5.03, 5.8], [0.92, 8.96, 9.53], [0.1, 5.35, 9.68], [4.73, 4.85, 8.44], [5.29, 2.87, 6.23], [8.15, 5.09, 1.17], [9.99, 2.26, 3.51], [2.43, 6.02, 4.19], [3.52, 6.59, 6.55], [2.88, 3.92, 6.19], [6.99, 8.65, 5.03], [8.03, 9.36, 7.4], [8.45, 7.6, 1.94], [5.99, 3.67, 0.24], [7.18, 2.65, 7.81], [6.73, 0.39, 3.84], [8.83, 9.67, 0.2], [2.55, 6.97, 9.35], [5.6, 8.02, 7.16], [1.69, 10.18, 3.88], [9.17, 6.72, 4.24], [4.86, 2.9, 3.04], [3.02, 9.37, 7.66], [7.4, 2.22, 2.39], [7.09, 5.28, 3.4], [0.45, 4.83, 5.18], [6.62, 8.46, 0.14], [8.71, 3.12, 10.32], [6.36, 0.49, 9.09], [5.42, 0.76, 1.12], [3.3, 0.89, 5.66], [10.29, 5.15, 2.33], [3.41, 5.09, 1.2], [1.01, 6.02, 7.22], [4.24, 7.13, 2.32], [7.08, 5.89, 8.57], [3.3, 2.37, 0.62], [4.17, 1.86, 8.22], [3.82, 9.48, 10.3], [8.2, 2.39, 5.29], [0.26, 8.14, 5.61], [5.3, 6.22, 4.73], [4.1, 0.39, 3.19], [5.82, 0.12, 6.46], [8.91, 6.64, 7.29]], "Si": [[3.21, 10.21, 4.41], [6.65, 9.11, 6.55], [1.98, 2.65, 9.95], [8.16, 8.18, 0.51]]}}, "density": {"method": "The volume that VASP's r²SCAN+rVV10 gave after the learned potential's quench.", "known_error": "It was 4% from the measured density (root mean square) in 45 oxide glasses and dense films.", "g_per_cm3": 2.9}, "thermal_conductivity": {"method": "Calculated by the harmonic theory of Allen and Feldman, in r²SCAN+rVV10 without spin, by our plane-wave PAW DFT code. That relaxed the cell's atoms again at its volume, to 0.003 eV/Å, and found its force constants by perturbation theory, at 500 eV and Γ. They were interpolated to 4×4×4 wavevectors, with the long-ranged forces of the Born charges. A mode's diffusivity sums its couplings to the others by the heat flux, and we gave that sum's delta function a Gaussian's standard deviation of 1.5 meV, which is four spacings of the lower half of the modes. The modes have Bose–Einstein statistics, and the structure is frozen at every temperature. Anharmonicity, the long free paths of sound waves, any electrons' heat and a film's interfaces are left out.", "known_error": "It usually reads low, and it failed its check on films. For about 55 bulk oxide glasses at room temperature, it gave a median 0.8 of the measured value, and 0.65 to 1.1 for eight in ten. About a quarter of those were measured as diffusivities, which we multiplied by our own heat capacities. For 19 oxide and nitride films the median was 0.8 too, but that range was 0.5 to 1.6, and it predicted the changes between one laboratory's films no better than assuming none. In–Zn and In–Ga–Zn oxides read 0.45 to 0.75, and no oxide of Hf or Zr could be checked. Other temperatures are nearly unchecked, and the cold values can be much lower still, as Si₃N₄'s was at 100 K.", "at_300_k_w_per_m_k": 1.22, "along_x_y_and_z_at_300_k_w_per_m_k": [1.24, 1.09, 1.32], "by_temperature_w_per_m_k": {"100 K": 0.503, "150 K": 0.774, "200 K": 0.972, "250 K": 1.11, "300 K": 1.22, "400 K": 1.35, "500 K": 1.42, "600 K": 1.47}}, "dielectric_response": {"method": "Perturbation theory in r²SCAN+rVV10 by our DFT code, on a shifted 2×2×2 mesh, with the ions' part from the harmonic modes at Γ. One soft mode can dominate that part in a cell.", "known_error": "These weren't themselves checked against measurements. In 356 oxide cells both constants were a median 2% above those of a method in VASP, whose static constant erred by about 25% against measured oxides. That one was 1.6 to 1.8 times too high for five of nine films with much La or Zr, and only 0.4 to 0.6 of the four highest measured constants, those of Nb₂O₅, SrTa₂O₆, LaLuO₃ and a bismuth borate.", "electronic_dielectric_constant": 2.83, "static_dielectric_constant": 7.65, "mean_born_charges_e": {"Al": 2.71, "B": 2.05, "Mg": 2.04, "N": -2.08, "O": -1.81, "Si": 3.14}}, "run_times": ["r²SCAN+rVV10 relaxation, perturbation theory with a field and Allen–Feldman sums in our DFT code (100 atoms): 382 s on 16 vCPUs (AMD EPYC)."]}